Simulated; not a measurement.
{"formula": "Ca2B8O13(OH)2", "space_group": "P-1", "property": "elastic stiffness", "method": {"name": "r²SCAN, from the stresses under strains of about 1% with the atoms relaxed, at 0 K", "program": "dft", "known_error": "In our tests of r²SCAN on semiconductors and insulators without moments, the bulk modulus was typically 6% from the measured one (167 crystals), and the shear modulus 4%, mostly too high (57)."}, "notes": ["The constants are the independent ones, in Voigt's notation, with x along a and y in the plane of a and b.", "The first three moduli are a polycrystal's, as Hill's means of Reuss's and Voigt's bounds, and they give the sound speeds and the Debye temperature. The hydrostatic bulk modulus is a single crystal's, in the limit of zero pressure. The minimum conductivity is Cahill's estimate of what vibrations alone would carry in the same solid fully disordered, at high temperature, and isn't the crystal's.", "An elastically stable crystal can still have unstable vibrations.", "The remaining notes are on the crystal's structure and ground state.", "The gap in r²SCAN is typically 20 to 30% too narrow, by our tests."], "values": {"bulk_modulus_GPa": 61.6, "shear_modulus_GPa": 36.1, "young_modulus_GPa": 90.6, "poisson_ratio": 0.25, "elastically_stable": true, "elastic_constants_GPa": {"C11": 190, "C12": 35.6, "C13": 51.6, "C22": 108, "C23": 34.3, "C33": 89.4, "C44": 23.7, "C55": 49.7, "C66": 44.7, "C14": 2.6, "C15": 9.7, "C16": -8.9, "C24": 0.2, "C25": 5.4, "C26": -8.4, "C34": -2.7, "C35": 14.6, "C36": -15.8, "C45": -4.2, "C46": 2.6, "C56": 19.8}, "density_g_per_cm3": 2.58, "hydrostatic_bulk_modulus_GPa": 53.2, "bulk_modulus_bounds_GPa": [53.2, 70.0], "shear_modulus_bounds_GPa": [30.9, 41.3], "universal_anisotropy_index": 2.0, "bulk_over_shear_modulus": 1.71, "young_moduli_along_x_y_z_GPa": [157, 92.8, 59.3], "linear_compressibilities_along_x_y_z_per_TPa": [2.1, 6.39, 10.3], "longitudinal_sound_speed_km_per_s": 6.52, "transverse_sound_speed_km_per_s": 3.74, "mean_sound_speed_km_per_s": 4.16, "debye_temperature_K": 579, "minimum_lattice_thermal_conductivity_W_per_m_K": 1.7}, "structure": {"cell": {"a": 6.419, "b": 9.333, "c": 10.029, "alpha": 116.96, "beta": 90.79, "gamma": 99.08}, "sites": [["Ca", "2i", 0.0137, 0.176, 0.2196], ["Ca", "2i", 0.3262, 0.1833, 0.6699], ["H", "2i", 0.3265, 0.1421, 1.0036], ["H", "2i", 0.3393, 0.3616, 0.9911], ["B", "2i", 0.0682, 0.1921, 0.9218], ["B", "2i", 0.0811, 0.4036, 0.6272], ["B", "2i", 0.2286, 0.8278, 0.472], ["B", "2i", 0.247, 0.9411, 0.2798], ["B", "2i", 0.2653, 0.532, 0.3437], ["B", "2i", 0.2887, 0.7395, 0.0212], ["B", "2i", 0.4206, 0.6097, 0.7604], ["B", "2i", 0.4399, 0.8419, 0.6886], ["O", "2i", 0.0015, 0.2398, 0.5529], ["O", "2i", 0.0262, 0.9179, 0.2297], ["O", "2i", 0.0496, 0.4846, 0.3495], ["O", "2i", 0.0926, 0.7464, 0.9722], ["O", "2i", 0.1767, 0.0957, 0.9798], ["O", "2i", 0.2202, 0.3207, 0.9146], ["O", "2i", 0.2795, 0.9533, 0.4274], ["O", "2i", 0.2879, 0.4469, 0.6781], ["O", "2i", 0.2991, 0.908, 0.6356], ["O", "2i", 0.3387, 0.7236, 0.721], ["O", "2i", 0.3479, 0.1022, 0.2863], ["O", "2i", 0.3504, 0.6926, 0.3938], ["O", "2i", 0.3555, 0.8119, 0.1718], ["O", "2i", 0.3626, 0.4024, 0.2808], ["O", "2i", 0.4313, 0.6687, 0.923]], "relaxed_in": "r²SCAN", "starting_structure": "a measured one from the Crystallography Open Database"}, "ground_state": {"method": "r²SCAN", "program": "dft", "energy_above_hull_meV_per_atom": 0, "magnetic_order": "none"}, "run_times": {"this_property": ["r²SCAN relaxation in a fixed cell for the elastic constants, 13 runs (54 atoms, 45 k-points): from 30 s (4 steps) to 67 s (7 steps) on 16 vCPUs, summing to 11 min."]}}